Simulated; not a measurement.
{"formula": "MoS2", "space_group": "P6_3/mmc", "property": "point defect", "of": {"defect": "Sc on Mo's site"}, "method": {"name": "HSE06 supercell at one k-point, with the atoms relaxed from where r²SCAN+rVV10 left them after a search in PBEsol, and corrected for its size, with r²SCAN+rVV10's changes of energy in a larger supercell of 114 atoms", "program": "VASP 6.6.1, with our DFT code for the band gap and the permittivities, and pydefect 0.10.1 for the correction", "known_error": "This sort of defect wasn't checked systematically, but donors' levels deeper than 0.1 eV were 0.3 eV from measured ones on average, and anion vacancies' 0.5 eV; those tests had no larger supercell and no relaxation in the hybrid. This method failed a later check on 3d metals on a host atom's site, though it would have passed without the cases in Ge. It missed 10 of 29 measured levels, and we allowed at most a fifth. With each missed one put at a band edge, it was off by 22% of the gap on average, and a guess of mid-gap by 22%. That leaves out 16 more, which it hadn't settled or hadn't been run for. Of the 14 in hosts other than Ge it missed 1, and was off by 9%, against that guess's 22%."}, "notes": ["Charges from +1 to −2 were calculated, in a supercell of 54 atoms whose images lie 9.5 Å apart. There, at one mean-value k-point, away from Γ, VASP relaxed 15 defect structures with PBEsol, and then, with r²SCAN+rVV10, the best at each charge that the defect held. A relaxation stops, often at its first step in the second functional, once it is predicted to gain under 4 meV more in the first or 8 meV in the second, and that gain is counted. One that runs out of steps may have up to 50 meV left. The size correction (after Kumagai and Oba) uses a static permittivity of 5.8 to 14.8 by axis.", "Where Sc has a partly filled d or f shell, its levels are less sure, since its starting structures and spins come from semilocal functionals, and a hybrid too can misplace such a shell.", "No charge more negative than −2 was calculated, though it may reach one, so a level may be missing. This Sc has three valence electrons fewer than the Mo that it replaces, so the defect could take electrons as far as a charge of −3, and may well have further acceptor levels. Only the nearest neighbours are listed, so longer bonds may be left out."], "caution": "The crystal's structure or ground state is in some doubt; see the notes after the results.", "values": {"host_band_gap_eV": 1.45, "stable_charges": [0, -1, -2], "further_charges_may_be_stable": true, "transition_levels": [{"charges": "0/-1", "above_valence_band_eV": 0.11, "below_conduction_band_eV": 1.34}, {"charges": "-1/-2", "above_valence_band_eV": 0.96, "below_conduction_band_eV": 0.49}]}, "structure": {"cell": {"a": 3.173, "c": 12.435}, "sites": [["Mo", "2c", "1/3", "2/3", 0.25], ["S", "4f", "1/3", "2/3", 0.6249]], "relaxed_in": "r²SCAN+rVV10", "starting_structure": "a measured one from the Crystallography Open Database"}, "ground_state": {"method": "r²SCAN+rVV10", "program": "our DFT code", "energy_above_hull_meV_per_atom": 0, "magnetic_order": "none"}, "notes_on_the_results": {"notes": ["VASP then relaxed the perfect cell and four of the defect's structures in HSE06, on the same lattice but without dispersion forces. The perfect cell's atoms moved by up to 0.02 Å, which gained 0.19 eV, and the defect's structures were given the same moves beforehand. The valence-band top is the perfect cell's highest level, moved by r²SCAN's step from its k-point to the true top. The gap of 1.45 eV is HSE06's by our DFT code on r²SCAN's structure, less the 0.02 eV by which relaxing narrowed it at the cell's k-point.", "With r²SCAN+rVV10, VASP also relaxed the states that are stable or nearly so in a larger supercell, of 114 atoms whose images lie 13.8 Å apart, and corrected them likewise. That changed their energies by −0.13 eV at 0, −0.22 eV at −1 and −0.22 eV at −2. HSE06 wasn't run in that cell, and its energies at those charges are given the same changes.", "As the Fermi level rises through the gap, the defect's charge goes from 0 to −1, then −2. (0/−1) lies 0.11 eV above the valence-band top and 1.34 eV below the conduction-band bottom. (−1/−2) lies 0.96 eV above the valence-band top and 0.49 eV below the conduction-band bottom. No positive state was found to be stable in the gap (though the crossing (+1/0) lies only 0.43 eV inside the valence band).", "Counting from the valence-band top, the study from r²SCAN+rVV10's energies, in HSE06's gap of 1.47 eV on r²SCAN's structure, has (0/−1) at 0.17 eV; (−1/−2) at 0.93 eV.", "At a charge of −1, it has 6 S at 2.47 to 2.49 Å, where Mo had 6 S at 2.39 Å. At a charge of −2, with one unpaired electron and 76% of the atoms' spin on six Mo, it has 6 S at 2.48 Å, where Mo had 6 S at 2.39 Å. At a charge of 0, with one unpaired electron and 87% of the atoms' spin on six Mo, it has 6 S at 2.48 Å, where Mo had 6 S at 2.39 Å.", "The defect's own relaxation in HSE06 gained 0.02 eV at +1, 0.01 eV at 0, 0.01 eV at −1 and 0.00 eV at −2.", "The functionals r²SCAN+rVV10, HSE06 and DD-RSH-CAM agree that this defect can turn negative (an acceptor level), and that it is stable at a charge of 0, −1 and −2. A level counts here however deep it is, and needn't dope the crystal. Further charges may be stable in each. Of the levels that can be compared, (0/−1) differs most: r²SCAN+rVV10, HSE06 and DD-RSH-CAM put it 12%, 8% and 8% of the way up their gaps, and differ by 4% of the gap. These results aren't independent: each hybrid starts from r²SCAN+rVV10's structures and spins and tries no other charge, and r²SCAN+rVV10 takes HSE06's band edges.", "Across a series of dopants on Mo's site in this crystal, r²SCAN+rVV10, HSE06 and DD-RSH-CAM agree on the trend of the levels that all three give as values. Among 20 dopants, 224 pairs of those levels have the same charges and lie at least 5% of the gap apart in some functional, and all three put 224 of these pairs in the same order. That leaves out any level that one of them doesn't settle, on which they may agree less. On whether a dopant can turn positive, negative, both or neither anywhere in the gap, they agree for 19 of the 20 whose stable charges all three give.", "The remaining notes are on the crystal's structure and ground state.", "At its size, the gap in r²SCAN+rVV10 is typically 20 to 40% too narrow, by our tests, and can be under half the real one."]}, "run_times": {"this_property": ["Our DFT code, r²SCAN single point, 2 runs (6 atoms): 4 s (98 k-points) and 9 s (432 k-points) on 4 vCPUs (Intel Xeon).", "Our DFT code, r²SCAN single point with band energies, 4 runs (6 atoms): from 7 s (98 k-points, bands at 8 k-points) to 11 s (98 k-points, bands at 79 k-points) on 4 vCPUs (Intel Xeon), summing to 34 s.", "Our DFT code, HSE06 single point with band energies (6 atoms, 243 k-points, bands at 4 k-points): 47 s on 16 vCPUs (Intel Xeon).", "Our DFT code, r²SCAN DFPT Γ-point phonons, permittivity and Born charges with their ground state (6 atoms, 243 k-points, further k-points of its own for the field's response): 12 s on 16 vCPUs (Intel Xeon).", "pydefect, finite-size charge corrections, 21 runs: 2 to 3 s each on 4 vCPUs, summing to 45 s.", "Its runs, timed or not, include those on the perfect crystal, and the semilocal search for the defect's structures."]}}